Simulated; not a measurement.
{"formula": "KAl3(SO4)2(OH)6", "space_group": "R-3m", "property": "relaxed structure and ground state", "method": {"name": "r²SCAN", "program": "VASP 6.6.1", "in_general": "The crystal is relaxed with density functional theory in VASP, a plane-wave PAW code, using r²SCAN, a meta-GGA functional, with spin. DFT starts from a learned potential's guess (PET-MAD or PET-OMat) where that lies near the starting structure, and from the starting structure too where the guess goes far. A few collinear magnetic orders are tried wherever a moment survives, and the relaxation keeps the starting symmetry unless such an order lowers it. All this is at 0 K, for perfectly ordered crystals, without zero-point energy, spin–orbit coupling, a Hubbard U or long-range dispersion forces. VASP gives the energies, forces and stresses, and our own optimiser moves the atoms and the cell, with the stress corrected for the finite cutoff."}, "values": {"volume_Å3_per_atom": 9.34, "density_g_per_cm3": 2.83, "formation_energy_eV_per_atom": -2.001, "cohesive_energy_eV_per_atom": 4.72, "band_gap_eV": 6.54, "least_direct_gap_eV": 7.06, "magnetic_order": "none"}, "structure": {"cell": {"a": 6.988, "c": 17.221}, "sites": [["K", "3a", 0, 0, 0], ["Al", "9d", 0.5, 0, 0.5], ["H", "18h", 0.1372, 0.8628, 0.5539], ["S", "6c", 0, 0, 0.3035], ["O", "6c", 0, 0, 0.388], ["O", "18h", 0.1152, 0.8848, 0.726], ["O", "18h", 0.1261, 0.8739, 0.1402]], "relaxed_in": "r²SCAN", "starting_structure": "a measured one from the Crystallography Open Database", "before_relaxation": {"space_group": "R-3m", "cell": {"a": 7.02, "c": 17.223}, "sites": [["K", "3a", 0, 0, 0], ["Al", "9d", 0.5, 0, 0.5], ["H", "18h", 0.1593, 0.8407, 0.5467], ["S", "6c", 0, 0, 0.3029], ["O", "6c", 0, 0, 0.3871], ["O", "18h", 0.1155, 0.8845, 0.7266], ["O", "18h", 0.1259, 0.8741, 0.1426]]}}, "measured": ["Measured at an unlisted temperature: a = 7.020 Å and c = 17.223 Å (Neues Jahrbuch für Mineralogie, Monatshefte, page 406, 1976; COD 9009284). The relaxed volume is 0.9% smaller. In the measured cell, the relaxed fractional coordinates put every atom but H within 0.05 Å of its measured place, and every H within 0.30 Å. A measured place of H is often rough, above all where it was found with X-rays, which hardly see H and put it too near the atom that it is bonded to."], "notes_on_the_results": {"notes": ["Relaxed KAl₃(SO₄)₂(OH)₆: space group R-3m, 26 atoms in the primitive cell, 9.34 Å³ per atom, 2.83 g/cm³", "Neighbours: K has 12 O (6 at 2.83 and 6 at 2.86 Å) [distorted KO₁₂ icosahedron]. Al has 6 O (4 at 1.88 and 2 at 1.95 Å) [AlO₆ octahedron]. H has 1 O at 0.97 Å, and faces 1 O at 1.94 Å (O–H···O 178°). S has 4 O (1 at 1.46 and 3 at 1.48 Å). O1 has 1 S at 1.46 Å. O2 has 1 S at 1.48 Å, 1 Al at 1.95 Å (S–O–Al 129°) and 1 K at 2.83 Å. O3 has 1 H at 0.97 Å, 2 Al at 1.88 Å (Al–O–Al 137°) and 1 K at 2.86 Å. The shortest Al–Al distance is 3.49 Å and K–Al 3.51 Å.", "DFT ends in this structure both from the starting structure and from a learned potential's guess.", "Formation energy: −2.001 eV per atom, from bcc K (space group Im-3m), fcc Al (space group Fm-3m), H₂ molecules, orthorhombic S₈ (space group Fddd) and O₂ molecules.", "Magnetism: no moments survive from a start with parallel spins.", "Band gap (r²SCAN): 6.54 eV, indirect, from the zone-boundary point k = (0.5, 0, 0.5) to Γ. The least direct gap is 7.06 eV, at Γ. Here k is in the reciprocal axes of the conventional cell."]}, "run_times": {"this_calculation": ["VASP, r²SCAN single point, 3 runs (26 atoms): from 4.5 min (3×3×3 k-mesh, spin-polarised, light settings) to 5.6 min (108 k-points) on 4 vCPUs (AMD EPYC), summing to 15 min.", "The learned potential PET-OMat, finite-difference Hessian to precondition DFT's relaxation, 2 runs (26 atoms): 11 to 19 s each on 4 vCPUs (Intel Xeon).", "VASP, r²SCAN relaxation (26 atoms, 3×3×3 k-mesh, 3 steps): 2.0 min on 16 vCPUs (AMD EPYC).", "VASP, r²SCAN relaxation (26 atoms, 16 k-points, 14 steps): 22 min on 4 vCPUs (AMD EPYC).", "VASP, r²SCAN single point with band energies (26 atoms, 50 k-points, bands at 41 k-points): 2.9 min on 16 vCPUs (Intel Xeon).", "Together these used 3.8 vCPU-hours."]}}